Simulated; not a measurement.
{"molecule": "HfCl2(OtBu)", "what": "How (tert-butoxo)dichlorohafnium ionises, takes up an electron and breaks into ions, in the gas", "formula": "C4H9Cl2HfO", "ligands": {"OtBu": "tert-butoxo"}, "about": "Each species is calculated as one molecule in vacuum, in its lowest form found. Molecules are chosen to fill series, and some have never been made.", "series": ["The ions of MCl2(OtBu), in the gas", "The ions of HfCl2X, in the gas", "The ions of HfClₙ(OtBu), in the gas", "The ions of HfCl₃₋ₙ(OtBu)ₙ, in the gas", "Ions by the loss of Cl from MCl2(OtBu), in the gas", "Ions by the loss of Cl from HfCl2X, in the gas", "Ions by the loss of OtBu from MCl2(OtBu), in the gas", "Ions by the loss of X from HfCl2X, in the gas", "Ions by the loss of OtBu from HfClₙ(OtBu), in the gas"], "method": {"program": "PySCF 2.15.1, with density fitting. Our own code converges most of its orbitals, by direct minimisation, moves the atoms, and does some of its sums in a faster order.", "structures": "Relaxed in ωB97X-D3(BJ) and def2-TZVP (def2-SVP on C and H past 12 atoms), with core potentials beyond Kr, and with diffuse s and p functions for an anion. Differences of its forces gave the harmonic vibrations. Hirshfeld's charges and spins rest on spherical, spin-restricted Hartree–Fock atoms in their ground configurations, with fractional fillings.", "search": "A neutral's shapes, conformers and spins were searched with the learned potential OrbMol-v2, and then with DFT. Each ion was relaxed in its likely spins, first in def2-SVP, from the neutral's structure, from forms that the potential proposed and, with up to 8 atoms, from stretched and bent ones. It's the lowest form that any start reached, even if its bonds changed. Other isomers weren't searched for, and may lie lower.", "energies": "Differences of single points on those structures, with all electrons and scalar relativity (X2C), in x2c-TZVPPall with diffuse s, p and d functions (on H, x2c-TZVPall with a diffuse s). Each electronic state is the lowest found in ωB97X-D3(BJ), and the other methods start from it. Open shells are unrestricted, and so is a singlet where that was found to lower it. The main method is ωB97M-V, whose VV10 term is added after convergence, and B2GP-PLYP is a double hybrid. Each species has the spin that is lowest in ωB97M-V, unless all three other functionals put another lower. PBE0, and r²SCAN more so, tend to spread a hole or an extra electron too widely, which makes such ions too stable. An anion counts only if it holds its electron, in ωB97M-V and at its own structure, since the energy of one that doesn't depends on the basis.", "shared_terms": "Every method's value includes the same spin–orbit shift, from two-component X2C with Boettger's screening, in a split-valence basis, with 30% exact and 70% non-collinear Slater exchange, whose spin part is scaled where a transition metal's spin would otherwise change. In tests that scaling itself lowered a state by up to 0.14 eV (2% of an ionisation energy), and which states had it isn't recorded. The shift can also miss much of a degenerate level's lowering, which matters most in small radicals of heavy metals. Adiabatic values and thresholds are for 0 K, with the same unscaled zero-point energies. Vertical ones have none. An affinity is positive where the anion lies below the neutral.", "neutrals_whose_search_was_refined_in_PBE0-D3(BJ)_in_dft": ["HfCl2(OtBu)", "HfCl2", "OtBu"]}, "checks_against_measurements": ["On 24 measured vertical ionisation energies of transition metals' compounds (d⁰ and d¹⁰ halides and oxides, metallocenes and two carbonyls), ωB97M-V is off by a mean of 0.22 eV (2.3%), which passes the limit of 5% that was set beforehand, as do its trends. It had no case like this one, so this counts as unchecked.", "On 23 measured adiabatic ionisation energies of transition metals' compounds (small oxides, carbonyls, Cp compounds and three monofluorides), ωB97M-V is off by a mean of 0.22 eV (2.9%), which passes the limit of 5% that was set beforehand, as do its trends. It had no case like this one, so this counts as unchecked.", "On 36 measured adiabatic electron affinities of transition metals' compounds (mostly oxides and carbonyls, with only two halides), ωB97M-V is off by a mean of 0.20 eV (9.8%), which passes the limit of 12% that was set beforehand, as do its trends. It had no case like this one, so this counts as unchecked.", "On 14 measured vertical detachment energies (two thirds of them of metal halides' closed-shell anions), ωB97M-V is off by a mean of 0.13 eV (2.7%), but that is too few to judge. It gave no value for 1 more. Its mean signed error is -2.0%, and its largest is 0.22 eV. Its differences between related molecules are 17% off, and 5 of the 5 that are clearly not zero have the right sign. The other methods' mean errors are PBE0-D3(BJ) 11.1% on 14, r²SCAN-D4 15.0% on 14, B2GP-PLYP-D3(BJ) 5.4% on 14, CCSD(T) 1.2% on 14.", "On 16 measured thresholds of dissociative ionisation (of halomethanes, three hydrides and three carbonyls), ωB97M-V is off by a mean of 0.25 eV (2.1%), which passes the limit of 3% that was set beforehand, as do its trends. It had no case like this one, so this counts as unchecked.", "Vertical affinities and the other thresholds have no check of their own."], "check_of_the_search": "120 of these molecules, of up to 25 atoms, were drawn at random and calculated again from other starts, with twice the search. Of 63 main-group ones, 59 kept their ionisation energies and adiabatic affinity within 0.05 eV (about 0.5% of an ionisation energy), and in 1 a value changed by over 0.2 eV or only one search found the ion. Of 57 with a transition metal, 54 kept their ionisation energies and adiabatic affinity within 0.05 eV (about 0.5% of an ionisation energy), and in none a value changed by over 0.2 eV or only one search found the ion.", "check_in_a_second_code": "Psi4 1.11 repeated ωB97M-V's single points for 56 small molecules drawn at random, from its own first guess and with no search for the electronic state. Of 99 adiabatic ionisation energies and affinities, 88 agree within 0.02 eV (about 0.2% of an ionisation energy, or 1% of an affinity), and 9 differ by over 0.1 eV. In 8 of those Psi4's total energies are the higher, as they would be if it stopped in a higher state. The median difference is 0.3 meV. ", "doubts": ["Some of these results are doubtful; see the notes after them."], "ionisation": {"vertical_ionisation_energy": {"eV": {"ωB97M-V": 7.22, "PBE0-D3(BJ)": 7.24, "r²SCAN-D4": 7.29, "B2GP-PLYP-D3(BJ)": 7.16}, "agreement": "They agree on its sign, and span 0.13 eV (2% of ωB97M-V's).", "of_which_eV": {"spin–orbit": 0.01}}, "adiabatic_ionisation_energy": {"eV": {"ωB97M-V": 6.92, "PBE0-D3(BJ)": 6.9, "r²SCAN-D4": 6.92, "B2GP-PLYP-D3(BJ)": 6.87}, "agreement": "They agree on its sign, and span 0.05 eV (1% of ωB97M-V's).", "of_which_eV": {"zero-point": 0.02, "spin–orbit": -0.02}}, "the_ion's_relaxation_from_the_neutral's_structure_in_ωB97M-V_eV": -0.28, "the_orbital_that_is_emptied_in_ωB97M-V": {"percent_on": {"Hf 5d": 60, "Hf 6s": 34, "beyond the free atoms' filled and partly filled shells": 6}, "rms_radius_Å": 1.6, "without_that_electron_it_is_a": "singlet"}}, "attachment": {"vertical_electron_affinity": {"eV": {"ωB97M-V": 0.88, "PBE0-D3(BJ)": 0.79, "r²SCAN-D4": 0.72, "B2GP-PLYP-D3(BJ)": 0.9}, "agreement": "They agree on its sign, and span 0.18 eV (20% of ωB97M-V's).", "of_which_eV": {"spin–orbit": 0.01}}, "adiabatic_electron_affinity": {"eV": {"ωB97M-V": 0.94, "PBE0-D3(BJ)": 0.81, "r²SCAN-D4": 0.74, "B2GP-PLYP-D3(BJ)": 0.93}, "agreement": "They agree on its sign, and span 0.20 eV (21% of ωB97M-V's).", "of_which_eV": {"zero-point": 0.03, "spin–orbit": 0.0}}, "anion's_vertical_detachment_energy": {"eV": {"ωB97M-V": 1.04, "PBE0-D3(BJ)": 0.93, "r²SCAN-D4": 0.86, "B2GP-PLYP-D3(BJ)": 1.03}, "agreement": "They agree on its sign, and span 0.18 eV (17% of ωB97M-V's).", "of_which_eV": {"spin–orbit": 0.01}}, "the_ion's_relaxation_from_the_neutral's_structure_in_ωB97M-V_eV": -0.03, "the_extra_electron's_orbital_in_the_relaxed_anion_in_ωB97M-V": {"percent_on": {"Hf 5d": 48, "Hf 6s": 44, "beyond the free atoms' filled and partly filled shells": 7}, "rms_radius_Å": 2.1, "without_that_electron_it_is_a": "doublet"}}, "breaking": {"a_threshold_is": "The least energy that an electron has to bring, for two parts at rest in their lowest forms. An ion can appear later than that, since no barrier or rate of breaking is calculated, and attachment happens only at the molecule's resonances, which aren't calculated either. A negative threshold means that the step gives out energy. To break a bond into neutrals or an ion pair, an electron usually has to excite the molecule first, which can take several eV more than the energy given. Only the breaks that are listed were calculated, and another, such as one within a ligand or the loss of H2 or HX, may need less.", "breaks": [{"parts": [{"species": "HfCl(OtBu)", "name": "(tert-butoxo)chlorohafnium", "spins": {"HfCl(OtBu)": "singlet", "HfCl(OtBu)⁺": "doublet", "HfCl(OtBu)⁻": "doublet"}, "in_ωB97M-V_eV": {"adiabatic ionisation energy": 6.78, "adiabatic electron affinity": 0.67}}, {"species": "Cl", "name": "chlorine atom", "spins": {"Cl": "doublet", "Cl⁺": "triplet", "Cl⁻": "singlet"}, "in_ωB97M-V_eV": {"adiabatic ionisation energy": 12.99, "adiabatic electron affinity": 3.59}}], "thresholds": [{"bond dissociation energy at 0 K": "HfCl2(OtBu) → HfCl(OtBu) + Cl", "eV": {"ωB97M-V": 5.03, "PBE0-D3(BJ)": 5.27, "r²SCAN-D4": 5.44, "B2GP-PLYP-D3(BJ)": 5.1}, "agreement": "They agree on its sign, and span 0.41 eV (8% of ωB97M-V's).", "of_which_eV": {"zero-point": -0.03, "spin–orbit": -0.07}}, {"dissociative ionisation": "e⁻ + HfCl2(OtBu) → HfCl(OtBu)⁺ + Cl + 2 e⁻", "eV": {"ωB97M-V": 11.81, "PBE0-D3(BJ)": 11.7, "r²SCAN-D4": 11.83, "B2GP-PLYP-D3(BJ)": 11.71}, "agreement": "They agree on its sign, and span 0.13 eV (1% of ωB97M-V's).", "of_which_eV": {"zero-point": -0.02, "spin–orbit": -0.04}, "dissociation_energy_of_HfCl2(OtBu)⁺_into_these_in_ωB97M-V_eV": 4.89}, {"dissociative ionisation": "e⁻ + HfCl2(OtBu) → HfCl(OtBu) + Cl⁺ + 2 e⁻", "eV": {"ωB97M-V": 18.02, "PBE0-D3(BJ)": 18.25, "r²SCAN-D4": 18.47, "B2GP-PLYP-D3(BJ)": 17.99}, "agreement": "They agree on its sign, and span 0.48 eV (3% of ωB97M-V's).", "of_which_eV": {"zero-point": -0.03, "spin–orbit": -0.04}, "dissociation_energy_of_HfCl2(OtBu)⁺_into_these_in_ωB97M-V_eV": 11.1}, {"dissociative attachment": "e⁻ + HfCl2(OtBu) → HfCl(OtBu)⁻ + Cl", "eV": {"ωB97M-V": 4.36, "PBE0-D3(BJ)": 4.47, "r²SCAN-D4": 4.66, "B2GP-PLYP-D3(BJ)": 4.42}, "agreement": "They agree on its sign, and span 0.30 eV (7% of ωB97M-V's).", "of_which_eV": {"zero-point": -0.06, "spin–orbit": -0.12}, "dissociation_energy_of_HfCl2(OtBu)⁻_into_these_in_ωB97M-V_eV": 5.29}, {"dissociative attachment": "e⁻ + HfCl2(OtBu) → HfCl(OtBu) + Cl⁻", "eV": {"ωB97M-V": 1.44, "PBE0-D3(BJ)": 1.75, "r²SCAN-D4": 1.87, "B2GP-PLYP-D3(BJ)": 1.59}, "agreement": "They agree on its sign, and span 0.43 eV (30% of ωB97M-V's).", "of_which_eV": {"zero-point": -0.03, "spin–orbit": -0.03}, "dissociation_energy_of_HfCl2(OtBu)⁻_into_these_in_ωB97M-V_eV": 2.38}, {"ion pair": "e⁻ + HfCl2(OtBu) → HfCl(OtBu)⁺ + Cl⁻ + e⁻", "eV": {"ωB97M-V": 8.23, "PBE0-D3(BJ)": 8.18, "r²SCAN-D4": 8.26, "B2GP-PLYP-D3(BJ)": 8.2}, "agreement": "They agree on its sign, and span 0.08 eV (1% of ωB97M-V's).", "of_which_eV": {"zero-point": -0.02, "spin–orbit": 0.0}}]}, {"parts": [{"species": "HfCl2", "name": "hafnium dichloride", "spins": {"HfCl2": "singlet", "HfCl2⁺": "doublet", "HfCl2⁻": "doublet"}, "in_ωB97M-V_eV": {"adiabatic ionisation energy": 7.66, "adiabatic electron affinity": 1.25}}, {"species": "OtBu", "name": "tert-butoxyl radical", "spins": {"OtBu": "doublet", "OtBu⁺": "singlet", "OtBu⁻": "singlet"}, "in_ωB97M-V_eV": {"adiabatic ionisation energy, to OtBu⁺ (rearranged)": 5.83, "adiabatic electron affinity": 1.78}, "notes": ["OtBu⁺ has 1 stretched or broken C–C bond (2.40 Å) and 1 new C–O contact at a bonding distance (1.47 Å).", "In the search's def2-SVP, the lowest form with the neutral's bonds is a triplet 3.6 eV higher, which may not be a minimum."]}], "thresholds": [{"bond dissociation energy at 0 K": "HfCl2(OtBu) → HfCl2 + OtBu", "eV": {"ωB97M-V": 5.25, "PBE0-D3(BJ)": 5.35, "r²SCAN-D4": 5.47, "B2GP-PLYP-D3(BJ)": 5.56}, "agreement": "They agree on its sign, and span 0.31 eV (6% of ωB97M-V's).", "of_which_eV": {"zero-point": -0.09, "spin–orbit": -0.01}}, {"dissociative ionisation": "e⁻ + HfCl2(OtBu) → HfCl2⁺ + OtBu + 2 e⁻", "eV": {"ωB97M-V": 12.91, "PBE0-D3(BJ)": 12.75, "r²SCAN-D4": 12.82, "B2GP-PLYP-D3(BJ)": 13.02}, "agreement": "They agree on its sign, and span 0.27 eV (2% of ωB97M-V's).", "of_which_eV": {"zero-point": -0.07, "spin–orbit": 0.03}, "dissociation_energy_of_HfCl2(OtBu)⁺_into_these_in_ωB97M-V_eV": 5.99}, {"dissociative ionisation": "e⁻ + HfCl2(OtBu) → HfCl2 + OtBu⁺ (rearranged) + 2 e⁻", "eV": {"ωB97M-V": 11.07, "PBE0-D3(BJ)": 11.25, "r²SCAN-D4": 11.4, "B2GP-PLYP-D3(BJ)": 11.37}, "agreement": "They agree on its sign, and span 0.33 eV (3% of ωB97M-V's).", "of_which_eV": {"zero-point": -0.04, "spin–orbit": -0.01}, "dissociation_energy_of_HfCl2(OtBu)⁺_into_these_in_ωB97M-V_eV": 4.15}, {"dissociative attachment": "e⁻ + HfCl2(OtBu) → HfCl2⁻ + OtBu", "eV": {"ωB97M-V": 3.99, "PBE0-D3(BJ)": 4.07, "r²SCAN-D4": 4.23, "B2GP-PLYP-D3(BJ)": 4.21}, "agreement": "They agree on its sign, and span 0.24 eV (6% of ωB97M-V's).", "of_which_eV": {"zero-point": -0.09, "spin–orbit": -0.06}, "dissociation_energy_of_HfCl2(OtBu)⁻_into_these_in_ωB97M-V_eV": 4.93}, {"dissociative attachment": "e⁻ + HfCl2(OtBu) → HfCl2 + OtBu⁻", "eV": {"ωB97M-V": 3.47, "PBE0-D3(BJ)": 3.68, "r²SCAN-D4": 3.76, "B2GP-PLYP-D3(BJ)": 3.73}, "agreement": "They agree on its sign, and span 0.29 eV (8% of ωB97M-V's).", "of_which_eV": {"zero-point": -0.14, "spin–orbit": -0.01}, "dissociation_energy_of_HfCl2(OtBu)⁻_into_these_in_ωB97M-V_eV": 4.41}, {"ion pair": "e⁻ + HfCl2(OtBu) → HfCl2⁻ + OtBu⁺ (rearranged) + e⁻", "eV": {"ωB97M-V": 9.82, "PBE0-D3(BJ)": 9.97, "r²SCAN-D4": 10.16, "B2GP-PLYP-D3(BJ)": 10.02}, "agreement": "They agree on its sign, and span 0.34 eV (3% of ωB97M-V's).", "of_which_eV": {"zero-point": -0.05, "spin–orbit": -0.06}}]}], "notes": ["In ωB97M-V the lowest dissociative ionisation here is e⁻ + HfCl2(OtBu) → HfCl2 + OtBu⁺ (rearranged) + 2 e⁻, at 11.07 eV. It's the lowest in the other methods too.", "Of the thresholds given, the lowest whose ion keeps its own bonds is e⁻ + HfCl2(OtBu) → HfCl(OtBu)⁺ + Cl + 2 e⁻, at 11.81 eV.", "In ωB97M-V the lowest dissociative attachment here is e⁻ + HfCl2(OtBu) → HfCl(OtBu) + Cl⁻, at 1.44 eV. It's the lowest in the other methods too."]}, "structures": [{"species": "HfCl2(OtBu)", "spin": "doublet", "⟨S²⟩_in_ωB97M-V": 0.75, "in_ωB97X-D3(BJ)": {"parts": [{"part": "Hf", "count": 1, "Hirshfeld_charge_e": 0.58, "Hirshfeld_spin": 0.94}, {"part": "Cl", "count": 2, "distances_Å": {"Hf–Cl": 2.354}, "Hirshfeld_charge_e": -0.23, "Hirshfeld_spin": 0.02}, {"part": "OtBu", "count": 1, "distances_Å": {"Hf–O": 1.883}, "Hirshfeld_charge_e": -0.12, "Hirshfeld_spin": 0.02}], "angles_degrees": {"Cl–Hf–Cl": [124], "Cl–Hf–O": [118]}, "zero_point_energy_eV": 3.49, "atoms_Å": "Hf 0.000 0.000 0.000; Cl -1.183 -1.674 1.158; Cl -0.422 2.308 0.196; C 2.029 -2.346 -2.591; C 2.414 -0.968 -2.050; C 2.506 0.063 -3.174; C 3.715 -1.032 -1.250; O 1.379 -0.548 -1.159; H 2.799 -2.719 -3.284; H 1.924 -3.066 -1.765; H 1.071 -2.291 -3.130; H 1.549 0.125 -3.716; H 3.294 -0.213 -3.891; H 2.740 1.058 -2.764; H 4.549 -1.352 -1.893; H 3.957 -0.043 -0.832; H 3.619 -1.749 -0.420"}}, {"species": "HfCl2(OtBu)⁺", "spin": "singlet", "spins_relaxed": ["singlet", "triplet"], "starts_relaxed": {"by the learned potential": 30, "by DFT": 4}, "in_ωB97X-D3(BJ)": {"parts": [{"part": "Hf", "count": 1, "Hirshfeld_charge_e": 1.1}, {"part": "Cl", "count": 2, "distances_Å": {"Hf–Cl": 2.285}, "Hirshfeld_charge_e": -0.09}, {"part": "OtBu", "count": 1, "distances_Å": {"Hf–O": 1.822}, "Hirshfeld_charge_e": 0.07}], "angles_degrees": {"Cl–Hf–Cl": [113], "Cl–Hf–O": [110]}, "zero_point_energy_eV": 3.507, "atoms_Å": "Hf 0.000 0.000 0.000; Cl 0.121 -1.138 1.978; Cl 0.117 2.266 0.270; C 2.286 -2.257 -2.537; C 2.549 -0.916 -1.866; C 2.785 0.206 -2.867; C 3.641 -0.996 -0.808; O 1.304 -0.568 -1.140; H 3.181 -2.567 -3.095; H 2.064 -3.034 -1.790; H 1.450 -2.185 -3.249; H 1.953 0.277 -3.585; H 3.706 0.004 -3.433; H 2.904 1.173 -2.355; H 4.595 -1.263 -1.286; H 3.774 -0.027 -0.304; H 3.408 -1.768 -0.058"}}, {"species": "HfCl2(OtBu)⁻", "spin": "singlet", "spins_relaxed": ["singlet", "triplet"], "starts_relaxed": {"by the learned potential": 52, "by DFT": 6}, "in_ωB97X-D3(BJ)": {"parts": [{"part": "Hf", "count": 1, "Hirshfeld_charge_e": 0.04}, {"part": "Cl", "count": 2, "distances_Å": {"Hf–Cl": 2.406}, "Hirshfeld_charge_e": -0.35}, {"part": "OtBu", "count": 1, "distances_Å": {"Hf–O": 1.919}, "Hirshfeld_charge_e": -0.32}], "angles_degrees": {"Cl–Hf–Cl": [129], "Cl–Hf–O": [115]}, "zero_point_energy_eV": 3.461, "atoms_Å": "Hf 0.000 0.000 0.000; Cl 0.064 -1.648 -1.751; Cl -1.333 1.999 0.164; C 3.088 0.367 2.709; C 2.001 -0.704 2.550; C 1.157 -0.803 3.826; C 2.634 -2.062 2.220; O 1.164 -0.334 1.489; H 2.623 1.345 2.913; H 3.775 0.119 3.536; H 3.665 0.455 1.775; H 0.358 -1.548 3.687; H 1.775 -1.094 4.694; H 0.681 0.168 4.037; H 1.844 -2.815 2.073; H 3.304 -2.399 3.029; H 3.212 -1.988 1.285"}}], "notes_on_the_results": {"doubts": ["In the reference determinant of B2GP-PLYP-D3(BJ), HfCl2 is a mixture of spins (⟨S²⟩ is 0.64, against 0.00 for a pure singlet), which makes B2GP-PLYP-D3(BJ) less sure."]}, "run_times": ["ωB97X-D3(BJ) relaxations of a neutral species, with its vibrations, and its single points in four functionals and with spin–orbit coupling, and its ions at that structure, its Hartree–Fock orbitals and its dipole in small fields, in PySCF, 2 runs (16 to 17 atoms): 1,389 to 2,068 s each on 8 vCPUs (AMD EPYC, Intel Xeon).", "search over the ions' shapes, conformers and spins, with the learned potential OrbMol-v2, 4 runs (3 to 17 atoms): 21 to 132 s each on 4 vCPUs (AMD EPYC).", "ωB97X-D3(BJ) relaxations of a cation, with its vibrations, and its single points in four functionals and with spin–orbit coupling, in PySCF, 2 runs (16 to 17 atoms): 893 to 1,685 s each on 8 vCPUs (AMD EPYC, Intel Xeon).", "ωB97X-D3(BJ) relaxations of an anion, with its vibrations, and its single points in four functionals and with spin–orbit coupling, in PySCF, 2 runs (16 to 17 atoms): 1,738 to 2,505 s each on 8 vCPUs (AMD EPYC).", "search over shapes, conformers and spins, with the learned potential OrbMol-v2 (16 atoms): 49 s on 4 vCPUs (AMD EPYC).", "ωB97X-D3(BJ) relaxations of a neutral species, with its vibrations, and its single points in four functionals and with spin–orbit coupling, and its ions at that structure, its Hartree–Fock orbitals and its dipole in small fields, in PySCF, 3 runs (1 to 14 atoms): 20 to 989 s each on 4 vCPUs (AMD EPYC).", "ωB97X-D3(BJ) relaxations of a cation, with its vibrations, and its single points in four functionals and with spin–orbit coupling, in PySCF, 3 runs (1 to 14 atoms): 14 to 421 s each on 4 vCPUs (AMD EPYC).", "ωB97X-D3(BJ) relaxations of an anion, with its vibrations, and its single points in four functionals and with spin–orbit coupling, in PySCF, 3 runs (1 to 14 atoms): 13 to 438 s each on 4 vCPUs (AMD EPYC)."]}